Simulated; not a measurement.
{"formula": "Sn4GeSe5", "space_group": "I4", "property": "spontaneous polarisation and its reversal", "method": {"name": "r²SCAN+rVV10, with a search for a non-polar structure from which the Berry phase could be followed, at 0 K", "program": "The DFT code, with our own scripts for that search", "known_error": "In our tests on eight crystals a second program repeated the reference's energy within about 4 meV per atom, but those references all had sound paths to their crystals, and lay less than 200 meV per atom above them."}, "notes": ["The reference was relaxed with its symmetry held, and is given with its own axes, origin and order of sites.", "The search went on to far references, which take a large shear, or a shift of over 1.2 Å for some atom or 0.56 Å as a root mean square.", "Of three far references that were found, DFT was given only the two that a learned potential, PET-OMat, chose after relaxing each itself. No value here is the potential's.", "References were sought only in the crystal's primitive cell. An antipolar order that needs a larger cell wasn't tried, and could lie far lower, even below the crystal.", "The values leave out spin–orbit coupling.", "The remaining notes are on the crystal's structure and ground state.", "With spin–orbit coupling a gap in r²SCAN+rVV10 is usually too narrow, so it needn't be nearer the real one than the gap without."], "caution": "The crystal's structure or ground state is in some doubt; see the notes after the results.", "structure": {"cell": {"a": 9.36, "c": 5.984}, "sites": [["Sn", "8c", 0.1005, 0.3005, 0], ["Ge", "2a", 0, 0, 0.4804], ["Se", "2a", 0, 0, 0.0498], ["Se", "8c", 0.099, 0.2902, 0.525]], "relaxed_in": "r²SCAN+rVV10", "starting_structure": "a calculated one from the Alexandria database"}, "values": {"spontaneous_polarisation_μC_per_cm2": null, "switching_barrier_upper_bound_meV_per_atom": null, "polar_well_depth_upper_bound_meV_per_atom": 7.0, "ideal_switching_field_upper_bound_MV_per_cm": null, "reference_energy_above_the_crystal_meV_per_atom": 7.0, "reference_structure": {"space_group": "I4/m", "cell": {"a": 9.35, "c": 5.925}, "sites": [["Sn", "8h", 0.2015, 0.3984, 0], ["Ge", "2a", 0, 0, 0], ["Se", "2b", 0, 0, 0.5], ["Se", "8h", 0.0997, 0.7124, 0]]}}, "ground_state": {"method": "r²SCAN+rVV10", "program": "dft", "energy_above_hull_meV_per_atom": 54, "magnetic_order": "none"}, "notes_on_the_results": {"notes": ["No polarisation or barrier is given. The reference is a non-polar structure halfway to the reversed crystal, but it has no gap, or one under 0.15 eV, in r²SCAN+rVV10 (whose gaps are usually too narrow). Each atom is taken straight to a nearby place of its kind in the reversed copy, so routes on which a group turns far, and most on which layers slide, aren't tried.", "A far one, in space group I4/mmm, lies 165 meV per atom above the crystal. It gives no polarisation, since it has no gap, or one under 0.15 eV, in r²SCAN+rVV10 (whose gaps are usually too narrow).", "A far one, in space group P-1, lies 175 meV per atom above the crystal. It gives no polarisation, since it has no gap, or one under 0.15 eV, in r²SCAN+rVV10 (whose gaps are usually too narrow).", "The remaining notes are on the crystal's structure and ground state.", "In r²SCAN+rVV10, a gap as narrow as this crystal's is often half the real one, or less."]}, "run_times": {"this_property": ["r²SCAN+rVV10 relaxation, 3 runs (10 atoms): from 13 s (81 k-points, 8 steps) to 36 s (180 k-points, 5 steps) on 16 vCPUs (AMD EPYC), summing to 78 s.", "r²SCAN+rVV10 relaxation (10 atoms, 81 k-points, 6 steps): 24 s on 4 vCPUs (AMD EPYC).", "r²SCAN+rVV10 single point, 2 runs (10 atoms, 160 k-points): 15 s each on 4 vCPUs (AMD EPYC).", "r²SCAN+rVV10 single point (10 atoms, 384 k-points): 20 s on 16 vCPUs (AMD EPYC).", "r²SCAN+rVV10 single point with band energies, 7 runs (10 atoms, 96 k-points): from 9 s (bands at 72 k-points) to 20 s (bands at 416 k-points) on 16 vCPUs (AMD EPYC), summing to 83 s.", "r²SCAN+rVV10 single point with band energies (10 atoms, 96 k-points, bands at 13 k-points): 15 s on 4 vCPUs (AMD EPYC).", "The learned potential PET-OMat, screening of polarisation-switching paths (10 atoms, 3 paths): 19 s on 4 vCPUs (AMD EPYC).", "Together these used 54 vCPU-minutes."]}}